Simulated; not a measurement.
{"formula": "KCu(HSeO3)2Cl", "space_group": "P2/c", "property": "band gap", "method": {"name": "HSE06, without phonons or spin–orbit coupling", "program": "dft", "known_error": "In our tests on nine magnetic oxides of copper, HSE06's gap was always wider than the measured one, by 1.4 eV on average."}, "notes": ["Excitations within a partly filled d shell can absorb light far below this gap.", "Coordinates of k are in the reciprocal axes of the conventional cell.", "The remaining notes are on the crystal's structure and ground state.", "r²SCAN can choose the wrong magnetic order, or give one to a crystal that really has none."], "values": {"band_gap_eV": 3.69, "gap_type": "direct", "valence_top_at": "zone-boundary point k = (0.5, 0.5, −0.5)", "conduction_bottom_at": "zone-boundary point k = (0.5, 0.5, −0.5)", "least_direct_gap_eV": 3.69, "sizes_of_the_largest_moments_within_atomic_spheres_μB": {"Cu": 0.77}}, "structure": {"cell": {"a": 6.235, "b": 5.892, "c": 10.496, "beta": 100.73}, "sites": [["K", "2e", 0, 0.1614, 0.25], ["Cu", "2f", 0.5, 0.5007, 0.25], ["H", "4g", 0.072, 0.3371, 0.5941], ["Se", "4g", 0.2977, 0.303, 0.981], ["Cl", "2f", 0.5, 0.9452, 0.25], ["O", "4g", 0.0333, 0.2067, 0.916], ["O", "4g", 0.238, 0.4441, 0.1128], ["O", "4g", 0.317, 0.4719, 0.3818]], "relaxed_in": "r²SCAN", "starting_structure": "a calculated one from the Open Quantum Materials Database"}, "ground_state": {"method": "r²SCAN", "program": "dft", "energy_above_hull_meV_per_atom": 0, "band_gap_eV": 1.28, "magnetic_order": "antiferromagnetic"}, "notes_on_the_results": {"notes": ["The valence bands are as high at the zone-boundary point k = (0.5, 0.5, 0), to within 0.01 eV.", "The conduction bands are as low at the zone-boundary point k = (0.5, 0, −0.5), to within 0.01 eV."]}, "run_times": {"this_property": ["HSE06 single point with band energies (26 atoms, 24 k-points, bands at 6 k-points, spin-polarised): 2.6 min on 16 vCPUs (Intel Xeon)."]}}